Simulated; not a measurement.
{"formula": "La3C2Br3", "space_group": "C222_1", "property": "electric field gradients and quadrupole couplings", "method": {"name": "r²SCAN+rVV10", "program": "dft", "known_error": "In our tests on 74 crystals, 83 quadrupole couplings of various elements lay typically 10% from the measured ones, and within 25% four times in five, though small ones can be far off."}, "notes": ["The gradients are for atoms at rest. Vzz is the tensor's principal value of largest size. A coupling is the size of eQVzz/h, for the isotope's tabulated quadrupole moment Q (Stone, IAEA, INDC(NDS)-0833, 2021). A site's number counts its element's sites in the structure's order."], "caution": "Some of these results are doubtful; see the notes after them.", "values": {"sites": {"La1": {"Vzz_1e21_V_per_m2": 14.6, "asymmetry": 0.34, "isotope": "139La", "quadrupole_coupling_size_MHz": 72.7, "highest_NQR_line_MHz": 15.4}, "La2": {"Vzz_1e21_V_per_m2": 13.5, "asymmetry": 0.08, "isotope": "139La", "quadrupole_coupling_size_MHz": 67.0, "highest_NQR_line_MHz": 14.3}, "La3": {"Vzz_1e21_V_per_m2": 8.99, "asymmetry": 0.81, "isotope": "139La", "quadrupole_coupling_size_MHz": 44.8, "highest_NQR_line_MHz": 8.92}, "La4": {"Vzz_1e21_V_per_m2": 7.96, "asymmetry": 0.76, "isotope": "139La", "quadrupole_coupling_size_MHz": 39.7, "highest_NQR_line_MHz": 7.97}, "La5": {"Vzz_1e21_V_per_m2": 8.89, "asymmetry": 0.57, "isotope": "139La", "quadrupole_coupling_size_MHz": 44.3, "highest_NQR_line_MHz": 9.17}, "La6": {"Vzz_1e21_V_per_m2": -7.43, "asymmetry": 0.96, "isotope": "139La", "quadrupole_coupling_size_MHz": 37.0, "highest_NQR_line_MHz": 7.13}, "La7": {"Vzz_1e21_V_per_m2": -14.7, "asymmetry": 0.96, "isotope": "139La", "quadrupole_coupling_size_MHz": 73.2, "highest_NQR_line_MHz": 14.1}, "C1": {"Vzz_1e21_V_per_m2": -2.72, "asymmetry": 0.66}, "C2": {"Vzz_1e21_V_per_m2": -2.94, "asymmetry": 0.23}, "C3": {"Vzz_1e21_V_per_m2": -2.7, "asymmetry": 0.57}, "C4": {"Vzz_1e21_V_per_m2": -2.85, "asymmetry": 0.16}, "Br1": {"Vzz_1e21_V_per_m2": -4.38, "asymmetry": 0.81, "Vzz_axis": "at 50° to its shortest bond (to La)", "isotope": "79Br", "quadrupole_coupling_size_MHz": 32.7, "highest_NQR_line_MHz": 18.0}, "Br2": {"Vzz_1e21_V_per_m2": 5.28, "asymmetry": 0.15, "Vzz_axis": "at 65° to its shortest bond (to La)", "isotope": "79Br", "quadrupole_coupling_size_MHz": 39.4, "highest_NQR_line_MHz": 19.8}, "Br3": {"Vzz_1e21_V_per_m2": 4.26, "asymmetry": 0.36, "Vzz_axis": "towards a neighbouring La", "isotope": "79Br", "quadrupole_coupling_size_MHz": 31.8, "highest_NQR_line_MHz": 16.2}, "Br4": {"Vzz_1e21_V_per_m2": 5.6, "asymmetry": 0.42, "Vzz_axis": "at 81° to its shortest bond (to La)", "isotope": "79Br", "quadrupole_coupling_size_MHz": 41.8, "highest_NQR_line_MHz": 21.5}, "Br5": {"Vzz_1e21_V_per_m2": 5.06, "asymmetry": 0.32, "Vzz_axis": "towards a neighbouring La", "isotope": "79Br", "quadrupole_coupling_size_MHz": 37.8, "highest_NQR_line_MHz": 19.2}, "Br6": {"Vzz_1e21_V_per_m2": -5.3, "asymmetry": 0.87, "Vzz_axis": "at 56° to its shortest bond (to La)", "isotope": "79Br", "quadrupole_coupling_size_MHz": 39.6, "highest_NQR_line_MHz": 22.2}}}, "structure": {"cell": {"a": 11.552, "b": 17.121, "c": 17.113}, "sites": [["La", "4b", 0, 0.1226, 0.25], ["La", "4b", 0, 0.3362, 0.25], ["La", "8c", 0.0115, 0.3726, 0.5034], ["La", "8c", 0.0337, 0.1426, 0.0163], ["La", "8c", 0.2177, 0.2665, 0.3954], ["La", "8c", 0.2354, 0.2553, 0.1252], ["La", "8c", 0.239, 0.4856, 0.6062], ["C", "8c", 0.007, 0.2195, 0.1504], ["C", "8c", 0.0057, 0.279, 0.0948], ["C", "8c", 0.2391, 0.4016, 0.4756], ["C", "8c", 0.2426, 0.3426, 0.5318], ["Br", "8c", 0.0032, 0.0079, 0.6168], ["Br", "8c", 0.0114, 0.243, 0.8677], ["Br", "8c", 0.0214, 0.4948, 0.1335], ["Br", "8c", 0.2321, 0.3679, 0.7592], ["Br", "8c", 0.2371, 0.117, 0.4966], ["Br", "8c", 0.2451, 0.1146, 0.7581]], "relaxed_in": "r²SCAN+rVV10", "starting_structure": "a measured one from the Crystallography Open Database"}, "ground_state": {"method": "r²SCAN+rVV10", "program": "dft", "energy_above_hull_meV_per_atom": 0, "magnetic_order": "none"}, "notes_on_the_results": {"notes": ["By Löwdin's projections, Br2's p orbital along the axis of Vzz holds 1.75 electrons, and the two across it 1.80 each on average; Br4's p orbital along the axis of Vzz holds 1.77 electrons, and the two across it 1.81 each on average; Br6's p orbital along the axis of Vzz holds 1.82 electrons, and the two across it 1.77 each on average. These counts move charge from anions to cations, so they compare only between sites with like neighbours, and to about 0.03 electron. In our tests an imbalance of under 0.2 electron followed the gradient poorly.", "At La1, La2, La3, La4, La5, La6, La7, C1, C2, C3 and C4, a coarser mesh of k-points may change the gradient by up to a quarter, or by 0.04 × 10²¹ V/m² where it is small.", "Where the asymmetry is near 1, Vzz's sign and axis say little.", "The remaining notes are on the crystal's structure and ground state.", "The ground state's bands, in r²SCAN+rVV10, touch or overlap only slightly, and that functional can close a real gap."]}, "run_times": {"this_property": ["r²SCAN+rVV10 single point with electric field gradients, 2 runs (64 atoms): 90 s (32 k-points) and 2.5 min (75 k-points) on 16 vCPUs (AMD EPYC).", "r²SCAN+rVV10 single point (64 atoms, 48 k-points): 3.7 min on 16 vCPUs (AMD EPYC).", "Together these used 2.0 vCPU-hours."]}}